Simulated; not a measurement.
{"formula": "CuFeS2", "space_group": "I-42d", "property": "the optical frequencies, with the atoms that move in each", "method": {"name": "lattice dynamics at Γ, starting from the crystal as relaxed in vdW-DF-cx", "program": "VASP 6.6.1", "run_in": "vdW-DF-cx", "as_run": ["VASP calculated the vibrations at Γ from displacements in vdW-DF-cx, for the relaxed crystal, in its magnetic order."], "in_general": "The harmonic frequencies at the zone centre of the primitive cell are calculated in the ground state's own method and magnetic order, for a metal or an insulator. They leave out the longitudinal shift, anharmonicity and the rest of the zone, so they can't show that a crystal is stable. Against 15 or more crystals' measurements, r²SCAN's and HSE06's highest frequency was typically 2 or 3% off, more if soft. Our DFT code gives the force constants, or VASP the forces on displaced atoms, from which our own scripts take them. The scripts impose the crystal's symmetry and the acoustic sum rule, and find the modes.", "caveats": ["The ground state's runs didn't search the filling of the open d or f shell, so a state of lower energy, perhaps with a gap, may have been missed."]}, "notes": ["VASP calculated the vibrations at Γ from displacements in vdW-DF-cx, for the relaxed crystal, in its magnetic order."], "structure": {"cell": {"a": 5.196, "c": 10.227}, "sites": [["Cu", "4a", 0, 0, 0], ["Fe", "4b", 0, 0, 0.5], ["S", "8d", 0.26, 0.25, 0.125]], "relaxed_in": "vdW-DF-cx", "starting_structure": "a measured one from the Crystallography Open Database"}, "values": {"lowest_optical_vibration_at_Γ_in_cm⁻¹": 71, "highest_vibration_at_Γ_without_the_longitudinal_shift_in_cm⁻¹": 379}, "notes_on_the_results": {"notes": ["Optical vibrations at Γ in cm⁻¹, each with the element that has the largest share of its kinetic energy: 71 (×2, 70% Cu), 74 (52% Cu), 78 (42% Cu), 92 (×2, 53% Fe), 188 (×2, 51% Cu), 194 (46% Cu), 272 (74% S), 278 (×2, 74% S), 290 (100% S), 292 (100% S), 323 (×2, 62% S), 330 (100% S), 340 (69% S), 366 (×2, 66% S), 379 (70% S).", "Each element's frequency in cm⁻¹, if one of its atoms moved in every primitive cell, all in step, with the other atoms held, as a root mean square over sites and directions: Cu 148, Fe 225 and S 282. The root mean square of all the frequencies at Γ, with the three acoustic ones as zero, is 241 cm⁻¹."]}, "run_times": {"this_calculation": ["VASP, vdW-DF-cx forces in one displaced cell for Γ phonons, 7 runs (8 atoms, 800 k-points, spin-polarised): 10 to 32 min each on 16 vCPUs, summing to 2.7 h."]}}